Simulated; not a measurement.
{"formula": "Cd4TeSe2S", "space_group": "I-42m", "property": "shifts of the vibrations at Γ with pressure", "method": {"name": "harmonic modes at Γ, from force constants by displacements in r²SCAN+rVV10, in cells with 2% less and more volume, with the shape and atoms relaxed", "program": "The DFT code, with our own scripts for the modes and their slopes", "known_error": "In our tests on 14 insulators without moments, half of 62 measured slopes, all under 10 cm⁻¹ per GPa, were met within 0.4, and nine in ten within 1.1."}, "notes": ["A Grüneisen parameter is −d ln ν/d ln V, and a slope is that times the frequency over the bulk modulus, both at zero pressure and 0 K.", "Under 50 cm⁻¹ neither a Grüneisen parameter nor a slope counts as a value, since a small error in the forces can change them much.", "In our tests, two codes' Grüneisen parameters differed by up to 0.15 for lines above 170 cm⁻¹, and mostly by up to 0.4 for those from 90 to 150, and none under 90 was compared. For a line near 90 cm⁻¹ that pressure softens fast, they were −5.9 and −4.4.", "Polar modes are taken at their transverse frequencies.", "The values leave out spin–orbit coupling.", "The remaining notes are on the crystal's structure and ground state.", "Without spin–orbit coupling, a narrow gap in r²SCAN+rVV10 of a compound of Sb, Te, Hg or Tl can be too wide as well as too narrow.", "With spin–orbit coupling a gap in r²SCAN+rVV10 is usually too narrow, so it needn't be nearer the real one than the gap without."], "structure": {"cell": {"a": 6.148, "c": 12.239}, "sites": [["Cd", "8i", 0.2318, 0.2318, 0.6266], ["Te", "2a", 0, 0, 0], ["Se", "4d", 0, 0.5, 0.25], ["S", "2b", 0, 0, 0.5]], "relaxed_in": "r²SCAN+rVV10", "starting_structure": "a calculated one from the Alexandria database"}, "values": {"highest_mode_slope_cm-1_per_GPa": 9.3, "highest_mode_gruneisen_parameter": 1.83, "least_gruneisen_parameter_of_modes_from_50_cm-1": -1.4, "modes": [{"frequency_cm-1": 39, "symmetry": "E", "allowed_in": "Raman and infrared", "gruneisen_parameter": null, "slope_cm-1_per_GPa": null, "kinetic_energy_and_motion": "Cd 70%, Te 17%"}, {"frequency_cm-1": 52, "symmetry": "E", "allowed_in": "Raman and infrared", "gruneisen_parameter": -1.4, "slope_cm-1_per_GPa": -1.4, "kinetic_energy_and_motion": "Cd 81%"}, {"frequency_cm-1": 58, "symmetry": "B1", "allowed_in": "Raman", "gruneisen_parameter": -1.3, "slope_cm-1_per_GPa": -1.4, "kinetic_energy_and_motion": "Cd 74%, Se 26%"}, {"frequency_cm-1": 61, "symmetry": "B2", "allowed_in": "Raman and infrared", "gruneisen_parameter": -1.0, "slope_cm-1_per_GPa": -1.2, "kinetic_energy_and_motion": "Cd 71%, Te 23%"}, {"frequency_cm-1": 127, "symmetry": "A1", "allowed_in": "Raman", "gruneisen_parameter": 1.1, "slope_cm-1_per_GPa": 2.6, "kinetic_energy_and_motion": "Cd 100%"}, {"frequency_cm-1": 128, "symmetry": "A2", "allowed_in": "neither Raman nor infrared", "gruneisen_parameter": 1.3, "slope_cm-1_per_GPa": 3.2, "kinetic_energy_and_motion": "Cd 100%; stretches Cd–Se"}, {"frequency_cm-1": 143, "symmetry": "A1", "allowed_in": "Raman", "gruneisen_parameter": 1.3, "slope_cm-1_per_GPa": 3.5, "kinetic_energy_and_motion": "Cd 100%"}, {"frequency_cm-1": 147, "symmetry": "B2", "allowed_in": "Raman and infrared", "gruneisen_parameter": 1.6, "slope_cm-1_per_GPa": 4.5, "kinetic_energy_and_motion": "Te 56%, Cd 43%"}, {"frequency_cm-1": 147, "symmetry": "E", "allowed_in": "Raman and infrared", "gruneisen_parameter": 1.6, "slope_cm-1_per_GPa": 4.5, "kinetic_energy_and_motion": "Te 59%, Cd 34%"}, {"frequency_cm-1": 170, "symmetry": "B2", "allowed_in": "Raman and infrared", "gruneisen_parameter": 1.58, "slope_cm-1_per_GPa": 5.1, "kinetic_energy_and_motion": "Se 77%, Cd 19%; stretches Cd–Se"}, {"frequency_cm-1": 173, "symmetry": "E", "allowed_in": "Raman and infrared", "gruneisen_parameter": 1.89, "slope_cm-1_per_GPa": 6.2, "kinetic_energy_and_motion": "Se 68%, Cd 28%; stretches Cd–Se"}, {"frequency_cm-1": 179, "symmetry": "E", "allowed_in": "Raman and infrared", "gruneisen_parameter": 1.74, "slope_cm-1_per_GPa": 5.9, "kinetic_energy_and_motion": "Se 78%, Cd 17%; stretches Cd–Se"}, {"frequency_cm-1": 183, "symmetry": "B1", "allowed_in": "Raman", "gruneisen_parameter": 1.95, "slope_cm-1_per_GPa": 6.8, "kinetic_energy_and_motion": "Se 74%, Cd 26%; stretches Cd–Se"}, {"frequency_cm-1": 262, "symmetry": "E", "allowed_in": "Raman and infrared", "gruneisen_parameter": 1.66, "slope_cm-1_per_GPa": 8.2, "kinetic_energy_and_motion": "S 87%; stretches Cd–S"}, {"frequency_cm-1": 269, "symmetry": "B2", "allowed_in": "Raman and infrared", "gruneisen_parameter": 1.83, "slope_cm-1_per_GPa": 9.3, "kinetic_energy_and_motion": "S 90%; stretches Cd–S"}], "bulk_modulus_GPa": 53, "percent_change_of_axes_for_1_percent_of_volume": {"a": 0.33, "c": 0.33}}, "ground_state": {"method": "r²SCAN+rVV10", "program": "dft", "energy_above_hull_meV_per_atom": 11, "magnetic_order": "none"}, "notes_on_the_results": {"notes": ["A separate calculation of its harmonic spectrum, by frozen waves, found no imaginary mode at its own wavevectors."]}, "run_times": {"this_property": ["r²SCAN+rVV10 relaxation in a fixed cell, 5 runs (8 atoms, 200 k-points): from 9 s (1 step) to 23 s (2 steps) on 16 vCPUs (Intel Xeon), summing to 68 s.", "r²SCAN+rVV10 finite-difference Γ-point phonons with their ground state, 4 runs (8 atoms): from 2.0 min (5×5×5 k-mesh) to 4.2 min (392 k-points) on 16 vCPUs (Intel Xeon), summing to 13 min.", "Together these used 3.9 vCPU-hours."]}}